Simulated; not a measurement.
{"material": "amorphous Ga₀.₈Nd₀.₂O₁.₅ on monolayer WSe₂", "family": "amorphous insulators on monolayer channels", "design": {"channel": "WSe2", "host": "Ga", "guest": "Nd", "share": 0.2, "nitrogen": 0}, "what": "one periodic stack of amorphous Ga₀.₈Nd₀.₂O₁.₅ and monolayer WSe₂, with two interfaces", "formula": "Ga43Nd11W12H8O85Se24", "method": "A stack is periodic, with one perfect trigonal prismatic sheet of 12 formula units between the two faces of a film of the insulator. The film was melted and quenched alone by the learned potential PET-MAD, with every mass set to 25 u, and four hydrogens on each face, which extra anions balance (two H₂O in an oxide). Restraints kept it within 21 Å, the anions apart, and each hydrogen on an anion near its face. That potential, with D3's dispersion, laid the sheet on the film and set the stack's height. Then r²SCAN+rVV10 relaxed its atoms for up to about eight steps at Γ, and r²SCAN at one other k-point lined up the sheet and the film's middle by the potentials at their atoms. The insulator's edges are medians over 6 cells of the glass alone, which PET-MAD quenched and r²SCAN relaxed. They are from PBE0 with 1/ε∞ of exact exchange, in one snapshot of PET-MAD's zero-point and 300 K vibrations. The sheet is cut from the 2H crystal, as r²SCAN+rVV10 relaxes that. Its edges are the free sheet's in HSE06, each moved as spin–orbit coupling moves r²SCAN's. The code is our DFT code, but for the crystal, the spin–orbit shifts and the glass's ε∞, which are VASP's.", "check_against_measurements": {"summary": "This method failed its check, against 20 barriers for holes by photoemission on MoS₂ and WS₂ of one or more layers. A change of insulator was 1.31 eV off (root mean square), where 0.5 was allowed and predicting no change gives 1.28. The values were 1.0 eV off, and the worst, one each of TiO₂ and ZnO, 2.5 eV. Three changes of channel on silica were 0.95 eV off, against 0.57. Six conduction edges by internal photoemission were from 0.4 eV too low to 1.4 eV too high. These figures are from before hydrogen was tethered to the anions in the melt. The channel's gap, which the barrier for electrons subtracts, is unchecked, as are the density, the permittivity and the bonds.", "properties": {}}, "known_limit": "Where our DFT code holds a lanthanide's 4f shell in the core, it uses pslibrary's PAW files with an added f projector. That projector was set by agreement with VASP, so a repeat in VASP isn't wholly independent.", "caveats": ["The barriers rest on the dipoles of the film's faces, which the potential and the assumed amount of hydrogen set, and the standard errors leave that out. The potential feels no long-range field, and nothing keeps a film unpolarised. So a stack's barriers are for the film's middle, between faces whose own can differ by 2 eV. An insulator that is grown on a sheet may meet it quite differently, and its screening of the sheet's gap isn't included.", "A stack has a gap if r²SCAN gives it over 0.3 eV at its one k-point. The others are averaged in, and the mean is unsound if they are the majority.", "The learned potential treated Nd as La. DFT has Nd with its 4f shell in the core, so the edges leave out any 4f levels.", "By our own rule, a cell is partly crystallised if its cations' strongest Bragg peak is over half a perfect crystal's. Glassy ones have 0.15 to 0.4 of it, and some lie between.", "The hybrid's gaps of these glasses can miss those of real films by about 2 eV either way. Silica's is 9.9 eV against a measured 8.9 (Afanas'ev and Stesmans, 2000).", "The quick quench leaves defects in some films, such as molecules of water, or silicon with under four anions."], "this_stack": {"electron_barrier_ev": 0.775, "hole_barrier_ev": 2.484, "r2scan_gap_at_one_k_point_ev": 2.21}, "mean_of_all_stacks": {"electron_barrier_ev": 0.267, "hole_barrier_ev": 2.991, "percent_with_a_gap": 100.0}, "partly_crystallised": false, "strongest_bragg_peak_of_the_cations": 0.218, "closest_pair_across_without_hydrogen": {"atoms": "Se–O", "angstrom": 2.85}, "hydrogens_on_no_anion": 0, "oxygens_with_two_or_more_hydrogens": 0, "quench_ps": 15.0, "structure_from_learned_potential": {"lattice_angstrom": [[11.424, 0.0, 0.0], [-5.712, 9.894, 0.0], [0.0, 0.0, 25.119]], "sites_fractional": [["W", 0.2027, 0.7299, 0.0634], ["Se", 0.8709, 0.3961, 0.9967], ["Se", 0.8688, 0.3994, 0.1277], ["W", 0.369, 0.0627, 0.0632], ["Se", 0.038, 0.731, 0.9961], ["Se", 0.0343, 0.729, 0.1288], ["W", 0.2033, 0.2297, 0.0645], ["Se", 0.8695, 0.8974, 0.997], ["Se", 0.8684, 0.8955, 0.1293], ["W", 0.3681, 0.5619, 0.065], ["Se", 0.0377, 0.2317, 0.9995], ["Se", 0.0355, 0.2297, 0.1305], ["W", 0.5355, 0.8961, 0.0635], ["Se", 0.203, 0.5625, 0.9981], ["Se", 0.2024, 0.5646, 0.1308], ["W", 0.5346, 0.3957, 0.0628], ["Se", 0.2027, 0.0641, 0.9971], ["Se", 0.202, 0.0606, 0.1292], ["W", 0.702, 0.7302, 0.0628], ["Se", 0.3671, 0.3958, 0.9979], ["Se", 0.3705, 0.3959, 0.1307], ["W", 0.8691, 0.063, 0.0639], ["Se", 0.5321, 0.7266, 0.9984], ["Se", 0.5367, 0.7305, 0.13], ["W", 0.7026, 0.2299, 0.0631], ["Se", 0.3697, 0.8962, 0.9969], ["Se", 0.3691, 0.8963, 0.1297], ["W", 0.8698, 0.5648, 0.0617], ["Se", 0.5355, 0.2291, 0.9968], ["Se", 0.5364, 0.23, 0.1292], ["W", 0.0355, 0.8959, 0.0629], ["Se", 0.7009, 0.5628, 0.9958], ["Se", 0.7022, 0.5639, 0.1279], ["W", 0.0373, 0.3981, 0.0643], ["Se", 0.703, 0.0631, 0.9974], ["Se", 0.7019, 0.0631, 0.1295], ["Ga", 0.3139, 0.689, 0.344], ["Ga", 0.9149, 0.3921, 0.7021], ["Ga", 0.2828, 0.1491, 0.284], ["O", 0.9867, 0.1411, 0.4788], ["Ga", 0.7885, 0.2531, 0.5673], ["Ga", 0.8817, 0.4216, 0.2494], ["Ga", 0.6159, 0.5236, 0.5107], ["Nd", 0.5764, 0.4065, 0.2608], ["O", 0.3414, 0.6083, 0.7058], ["O", 0.282, 0.9314, 0.5849], ["O", 0.6216, 0.3033, 0.7319], ["O", 0.4338, 0.1393, 0.2651], ["Ga", 0.5339, 0.4945, 0.6489], ["Ga", 0.6378, 0.4491, 0.77], ["Nd", 0.1852, 0.304, 0.709], ["O", 0.3361, 0.6037, 0.4651], ["O", 0.4886, 0.8719, 0.6394], ["O", 0.5339, 0.0865, 0.7919], ["O", 0.6031, 0.3959, 0.6206], ["Ga", 0.441, 0.0304, 0.3184], ["O", 0.8386, 0.8592, 0.4626], ["Ga", 0.762, 0.1659, 0.2847], ["O", 0.288, 0.7719, 0.7852], ["O", 0.6722, 0.9991, 0.4156], ["O", 0.0688, 0.4139, 0.8842], ["O", 0.4827, 0.7463, 0.3757], ["O", 0.1069, 0.9019, 0.6625], ["O", 0.8089, 0.3734, 0.6443], ["O", 0.6595, 0.8644, 0.8961], ["O", 0.22, 0.7501, 0.6772], ["O", 0.9045, 0.1994, 0.3266], ["Ga", 0.7215, 0.2119, 0.7913], ["Ga", 0.1727, 0.0116, 0.5984], ["O", 0.7047, 0.9025, 0.563], ["O", 0.5751, 0.7541, 0.7858], ["Ga", 0.3409, 0.5415, 0.531], ["O", 0.5149, 0.5918, 0.5411], ["O", 0.5714, 0.6722, 0.6488], ["O", 0.2179, 0.3597, 0.532], ["Nd", 0.1199, 0.8171, 0.3861], ["Ga", 0.3667, 0.3166, 0.8196], ["O", 0.9764, 0.312, 0.5744], ["O", 0.8294, 0.2232, 0.7326], ["O", 0.858, 0.2594, 0.2251], ["O", 0.5789, 0.3557, 0.5014], ["Ga", 0.5981, 0.9757, 0.5753], ["Ga", 0.2013, 0.6334, 0.736], ["O", 0.8117, 0.3842, 0.8164], ["O", 0.5451, 0.4185, 0.8345], ["O", 0.437, 0.0679, 0.4789], ["O", 0.9806, 0.1393, 0.8915], ["O", 0.8946, 0.7883, 0.2493], ["Ga", 0.0421, 0.7092, 0.6578], ["Ga", 0.8144, 0.7003, 0.4291], ["O", 0.1138, 0.9979, 0.4384], ["O", 0.8492, 0.8944, 0.826], ["O", 0.2546, 0.0493, 0.3461], ["O", 0.315, 0.8476, 0.3247], ["O", 0.1359, 0.2184, 0.3626], ["Nd", 0.6492, 0.6777, 0.8578], ["Ga", 0.8154, 0.0092, 0.8719], ["O", 0.3778, 0.615, 0.8753], ["O", 0.0358, 0.4475, 0.4748], ["O", 0.8908, 0.7685, 0.3631], ["Ga", 0.4178, 0.6856, 0.6394], ["O", 0.0229, 0.6022, 0.598], ["O", 0.6498, 0.1371, 0.6134], ["Nd", 0.7789, 0.9843, 0.7402], ["O", 0.2998, 0.9175, 0.8731], ["O", 0.4611, 0.8614, 0.5285], ["O", 0.6309, 0.6085, 0.4423], ["O", 0.7667, 0.6204, 0.7881], ["O", 0.7537, 0.3027, 0.4283], ["O", 0.7343, 0.0687, 0.824], ["O", 0.1155, 0.0912, 0.2517], ["O", 0.1563, 0.6299, 0.3829], ["O", 0.818, 0.5351, 0.2344], ["Ga", 0.0438, 0.3033, 0.508], ["Ga", 0.615, 0.2563, 0.6551], ["O", 0.0298, 0.0999, 0.7441], ["Nd", 0.1257, 0.3286, 0.2858], ["O", 0.701, 0.119, 0.5152], ["O", 0.0198, 0.6495, 0.8384], ["Ga", 0.6617, 0.3064, 0.3688], ["O", 0.9941, 0.581, 0.7254], ["Ga", 0.6176, 0.1169, 0.4497], ["Ga", 0.1782, 0.8186, 0.8247], ["Ga", 0.0347, 0.951, 0.719], ["O", 0.2978, 0.1626, 0.5493], ["Ga", 0.4691, 0.6013, 0.748], ["O", 0.2452, 0.3048, 0.8713], ["O", 0.0615, 0.8507, 0.7753], ["Ga", 0.8667, 0.4508, 0.4705], ["O", 0.7395, 0.3186, 0.3012], ["Ga", 0.2276, 0.1497, 0.3984], ["O", 0.6139, 0.6089, 0.296], ["O", 0.586, 0.4043, 0.3527], ["Ga", 0.2622, 0.2785, 0.5862], ["O", 0.1519, 0.1484, 0.6346], ["Ga", 0.3314, 0.9059, 0.5163], ["Nd", 0.4744, 0.8884, 0.8462], ["O", 0.8144, 0.4111, 0.5396], ["O", 0.1211, 0.4821, 0.7845], ["Nd", 0.4498, 0.4961, 0.371], ["Nd", 0.9144, 0.0619, 0.3882], ["Ga", 0.0892, 0.4881, 0.6051], ["Ga", 0.6121, 0.9072, 0.3491], ["Ga", 0.7786, 0.7564, 0.3057], ["O", 0.4356, 0.0915, 0.6783], ["O", 0.9097, 0.6125, 0.4409], ["Nd", 0.6001, 0.8034, 0.4783], ["O", 0.2022, 0.7804, 0.4726], ["Ga", 0.1836, 0.6144, 0.4535], ["O", 0.8547, 0.8705, 0.6984], ["O", 0.0801, 0.4274, 0.6744], ["Ga", 0.9366, 0.6634, 0.7759], ["Ga", 0.4142, 0.2169, 0.4908], ["Ga", 0.9893, 0.471, 0.8362], ["O", 0.7692, 0.6218, 0.5501], ["O", 0.3215, 0.1886, 0.7683], ["O", 0.8571, 0.6468, 0.6531], ["O", 0.7609, 0.9023, 0.3259], ["O", 0.3506, 0.408, 0.6361], ["O", 0.5359, 0.1259, 0.3792], ["O", 0.3591, 0.285, 0.4353], ["O", 0.3491, 0.3331, 0.2861], ["Nd", 0.8071, 0.8033, 0.6075], ["Ga", 0.4468, 0.1448, 0.7485], ["Ga", 0.8157, 0.5203, 0.5972], ["Ga", 0.3532, 0.9151, 0.65], ["O", 0.5964, 0.0116, 0.2957], ["O", 0.0193, 0.9322, 0.5574], ["O", 0.0629, 0.5106, 0.2632], ["O", 0.5318, 0.4886, 0.7239], ["Ga", 0.2231, 0.4609, 0.8443], ["O", 0.3337, 0.4498, 0.7884], ["O", 0.2771, 0.5949, 0.5892], ["O", 0.2921, 0.5311, 0.3182], ["Ga", 0.0015, 0.9879, 0.4933], ["H", 0.1042, 0.6039, 0.2735], ["H", 0.1228, 0.0841, 0.2136], ["H", 0.9695, 0.8802, 0.2503], ["H", 0.8731, 0.6354, 0.2355], ["H", 0.9905, 0.2301, 0.8902], ["H", 0.9417, 0.9165, 0.8195], ["H", 0.1572, 0.2231, 0.8777], ["H", 0.3559, 0.6133, 0.9126]]}, "structure_after_r2scan": {"lattice_angstrom": [[11.424, 0.0, 0.0], [-5.712, 9.894, 0.0], [0.0, 0.0, 25.119]], "sites_fractional": [["W", 0.2331, 0.7724, 0.0648], ["Se", 0.9009, 0.4383, 0.9977], ["Se", 0.8998, 0.4398, 0.1298], ["W", 0.4002, 0.1048, 0.0646], ["Se", 0.0673, 0.7725, 0.9975], ["Se", 0.0651, 0.771, 0.1311], ["W", 0.2328, 0.2715, 0.0655], ["Se", 0.8986, 0.9383, 0.9982], ["Se", 0.899, 0.9387, 0.1311], ["W", 0.3981, 0.6039, 0.0668], ["Se", 0.0679, 0.2736, 0.9993], ["Se", 0.0658, 0.2717, 0.1322], ["W", 0.5648, 0.9373, 0.0647], ["Se", 0.2336, 0.6052, 0.9989], ["Se", 0.2316, 0.606, 0.1325], ["W", 0.5661, 0.4385, 0.0644], ["Se", 0.2331, 0.1056, 0.9982], ["Se", 0.2331, 0.1035, 0.1308], ["W", 0.7315, 0.7721, 0.0647], ["Se", 0.3983, 0.4385, 0.999], ["Se", 0.4002, 0.4369, 0.1324], ["W", 0.8998, 0.1057, 0.0647], ["Se", 0.5611, 0.7675, 0.9998], ["Se", 0.5664, 0.7725, 0.1324], ["W", 0.7334, 0.2715, 0.0643], ["Se", 0.3995, 0.9382, 0.9979], ["Se", 0.3996, 0.9385, 0.1317], ["W", 0.8995, 0.6059, 0.0637], ["Se", 0.5662, 0.2715, 0.998], ["Se", 0.5676, 0.2723, 0.1312], ["W", 0.0656, 0.9377, 0.0644], ["Se", 0.7314, 0.606, 0.9972], ["Se", 0.7326, 0.6064, 0.1301], ["W", 0.0671, 0.439, 0.0652], ["Se", 0.7325, 0.1039, 0.9978], ["Se", 0.7315, 0.1038, 0.1307], ["Ga", 0.3032, 0.677, 0.345], ["Ga", 0.9115, 0.3814, 0.7018], ["Ga", 0.2711, 0.1395, 0.2866], ["O", 0.9718, 0.1255, 0.479], ["Ga", 0.7804, 0.2428, 0.5669], ["Ga", 0.8707, 0.4113, 0.2535], ["Ga", 0.6072, 0.516, 0.5102], ["Nd", 0.5669, 0.3915, 0.2666], ["O", 0.3369, 0.5981, 0.7021], ["O", 0.2745, 0.9211, 0.5825], ["O", 0.6178, 0.2944, 0.7319], ["O", 0.423, 0.1309, 0.2673], ["Ga", 0.5292, 0.4834, 0.6467], ["Ga", 0.6374, 0.4443, 0.7681], ["Nd", 0.1877, 0.3009, 0.7067], ["O", 0.3227, 0.5887, 0.4611], ["O", 0.4792, 0.8589, 0.6339], ["O", 0.5296, 0.0763, 0.791], ["O", 0.5986, 0.3837, 0.6206], ["Ga", 0.4331, 0.0191, 0.3186], ["O", 0.8259, 0.8478, 0.4581], ["Ga", 0.7513, 0.1532, 0.2837], ["O", 0.2881, 0.7634, 0.7816], ["O", 0.6602, 0.9839, 0.4166], ["O", 0.0723, 0.4145, 0.8834], ["O", 0.4731, 0.7323, 0.3761], ["O", 0.1078, 0.894, 0.6612], ["O", 0.8032, 0.3625, 0.645], ["O", 0.6517, 0.8539, 0.8938], ["O", 0.215, 0.7391, 0.6745], ["O", 0.8882, 0.186, 0.3284], ["Ga", 0.7163, 0.2033, 0.7917], ["Ga", 0.1632, 0.0, 0.5964], ["O", 0.6965, 0.8861, 0.5584], ["O", 0.5722, 0.7491, 0.7819], ["Ga", 0.3275, 0.5284, 0.5272], ["O", 0.5021, 0.5833, 0.5374], ["O", 0.565, 0.6605, 0.645], ["O", 0.207, 0.3462, 0.5303], ["Nd", 0.1125, 0.8101, 0.3869], ["Ga", 0.3655, 0.3135, 0.8176], ["O", 0.9674, 0.2999, 0.5734], ["O", 0.8259, 0.2128, 0.7334], ["O", 0.8547, 0.2547, 0.226], ["O", 0.5677, 0.3471, 0.5019], ["Ga", 0.5936, 0.9642, 0.5713], ["Ga", 0.198, 0.6243, 0.7332], ["O", 0.8091, 0.376, 0.8162], ["O", 0.5437, 0.4217, 0.8322], ["O", 0.4298, 0.0594, 0.4786], ["O", 0.974, 0.1354, 0.8948], ["O", 0.869, 0.7739, 0.2452], ["Ga", 0.0373, 0.7002, 0.6558], ["Ga", 0.8037, 0.6871, 0.4261], ["O", 0.1021, 0.9825, 0.4403], ["O", 0.849, 0.8923, 0.8263], ["O", 0.2358, 0.034, 0.347], ["O", 0.3068, 0.8391, 0.3292], ["O", 0.1157, 0.2018, 0.366], ["Nd", 0.6452, 0.6726, 0.851], ["Ga", 0.8097, 0.0031, 0.875], ["O", 0.3843, 0.6111, 0.87], ["O", 0.0253, 0.4358, 0.4746], ["O", 0.8854, 0.7484, 0.3602], ["Ga", 0.411, 0.6738, 0.635], ["O", 0.0145, 0.5891, 0.5974], ["O", 0.6436, 0.1241, 0.6127], ["Nd", 0.7988, 0.9923, 0.7452], ["O", 0.3043, 0.9004, 0.8723], ["O", 0.4556, 0.851, 0.5238], ["O", 0.6202, 0.5979, 0.4409], ["O", 0.7672, 0.6156, 0.7864], ["O", 0.7456, 0.2902, 0.4291], ["O", 0.7293, 0.0616, 0.8257], ["O", 0.1069, 0.0952, 0.2536], ["O", 0.1387, 0.6163, 0.3809], ["O", 0.8004, 0.5181, 0.2352], ["Ga", 0.0325, 0.2898, 0.5068], ["Ga", 0.6101, 0.2434, 0.6546], ["O", 0.0353, 0.0974, 0.7436], ["Nd", 0.1113, 0.3143, 0.292], ["O", 0.6938, 0.1095, 0.5148], ["O", 0.0203, 0.6436, 0.836], ["Ga", 0.6531, 0.2939, 0.37], ["O", 0.9909, 0.5715, 0.7237], ["Ga", 0.6079, 0.1034, 0.4497], ["Ga", 0.1811, 0.8103, 0.8229], ["Ga", 0.0363, 0.9466, 0.7163], ["O", 0.284, 0.1492, 0.5465], ["Ga", 0.467, 0.5956, 0.7436], ["O", 0.2453, 0.3035, 0.8697], ["O", 0.0625, 0.8457, 0.7735], ["Ga", 0.8565, 0.4403, 0.4707], ["O", 0.72, 0.3008, 0.3002], ["Ga", 0.2112, 0.1356, 0.3999], ["O", 0.5993, 0.5951, 0.2979], ["O", 0.5857, 0.3998, 0.3556], ["Ga", 0.2535, 0.267, 0.5846], ["O", 0.1482, 0.1395, 0.6349], ["Ga", 0.3245, 0.8948, 0.5141], ["Nd", 0.4773, 0.8772, 0.8399], ["O", 0.8036, 0.4005, 0.5398], ["O", 0.118, 0.4746, 0.7826], ["Nd", 0.441, 0.4856, 0.3711], ["Nd", 0.8972, 0.0502, 0.3906], ["Ga", 0.0805, 0.4749, 0.6041], ["Ga", 0.6018, 0.8935, 0.3495], ["Ga", 0.7665, 0.7408, 0.3061], ["O", 0.4313, 0.0801, 0.6776], ["O", 0.9003, 0.6034, 0.4427], ["Nd", 0.5894, 0.7861, 0.4754], ["O", 0.1943, 0.7706, 0.4702], ["Ga", 0.1705, 0.6022, 0.4515], ["O", 0.8573, 0.8727, 0.6944], ["O", 0.0748, 0.4125, 0.6733], ["Ga", 0.9374, 0.659, 0.7738], ["Ga", 0.4049, 0.2074, 0.489], ["Ga", 0.9877, 0.4651, 0.8351], ["O", 0.7553, 0.612, 0.5525], ["O", 0.3217, 0.1849, 0.7669], ["O", 0.853, 0.6407, 0.6524], ["O", 0.7516, 0.8853, 0.3305], ["O", 0.3458, 0.3956, 0.6348], ["O", 0.5263, 0.1139, 0.3795], ["O", 0.35, 0.2744, 0.4329], ["O", 0.3406, 0.3233, 0.2922], ["Nd", 0.7955, 0.7929, 0.6081], ["Ga", 0.4433, 0.1358, 0.7475], ["Ga", 0.807, 0.51, 0.5976], ["Ga", 0.347, 0.9049, 0.6473], ["O", 0.5863, 0.997, 0.2954], ["O", 0.0026, 0.9203, 0.559], ["O", 0.0424, 0.4911, 0.2788], ["O", 0.5327, 0.4842, 0.7216], ["Ga", 0.2227, 0.457, 0.8415], ["O", 0.3296, 0.4418, 0.7839], ["O", 0.2667, 0.5807, 0.5866], ["O", 0.279, 0.5154, 0.3229], ["Ga", 0.9846, 0.971, 0.4935], ["H", 0.0588, 0.5413, 0.3118], ["H", 0.1092, 0.0843, 0.2156], ["H", 0.9478, 0.8633, 0.2468], ["H", 0.8532, 0.6182, 0.2351], ["H", 0.986, 0.2269, 0.8931], ["H", 0.9397, 0.9075, 0.8207], ["H", 0.1587, 0.2226, 0.878], ["H", 0.3667, 0.6139, 0.9076]]}, "definitions": "The barrier for holes is the channel's valence edge less the insulator's, and that for electrons is the insulator's conduction edge less the channel's. By our own rule, the glass's valence edge passes over one filled level for every 20 anions, which in oxides usually puts it 0.2 to 0.7 eV under the highest, and with nitrogen can put it further. Its conduction edge passes over up to as many empty levels that are spread over fewer than ten atoms.", "run_times": ["r²SCAN and HSE06 on the channel in our DFT code, 2 runs (3 to 12 atoms): 24 to 45 s each on 16 vCPUs (AMD EPYC, Intel Xeon).", "melt, quench and vibrations of the glass with PET-MAD, 6 runs (115 atoms): 2,088 to 3,039 s each on 4 vCPUs (AMD EPYC).", "r²SCAN relaxation of the glass in our DFT code, 6 runs (115 atoms): 258 to 354 s each on 16 vCPUs (AMD EPYC, Intel Xeon).", "levels of the glass in our DFT code, once with HSE06 and twice with dielectric-dependent PBE0, 6 runs (115 atoms): 352 to 759 s each on 16 vCPUs (AMD EPYC, Intel Xeon).", "melt and quench of the film with PET-MAD, 16 runs (147 atoms): 2,520 to 6,154 s each on 4 vCPUs (AMD EPYC).", "relaxation of the sheet on the film with PET-MAD and D3, 16 runs (183 atoms): 361 to 1,221 s each on 4 vCPUs (AMD EPYC, Intel Xeon).", "r²SCAN+rVV10 relaxation of the stack in our DFT code, 16 runs (183 atoms): 110 to 322 s each on 16 vCPUs (AMD EPYC, Intel Xeon)."]}